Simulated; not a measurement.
{"formula": "Ba4PN", "space_group": "P2/m", "property": "relaxed structure and formation energy", "method": {"name": "r²SCAN+rVV10", "program": "dft", "known_error": "On layered crystals in our tests, it missed measured formation enthalpies by 0.08 eV per atom and volumes by 1.9% on average. Its competing phases and elements may have used any of our builds. Put on one zero, their energies agreed within 0.13 meV per atom in nine of ten, but about one magnetic run in fifty ended in another state."}, "notes": ["A learned potential took the relaxation's first steps, and DFT finished it. No distortion of lower symmetry was looked for, except any that an order of spins or orbitals brings, so the crystal may be unstable against one.", "The states at the Fermi level are averaged over about 0.1 eV.", "A label such as Ba1 counts that element's sites, in the structure's order.", "The formation energy is relative to bcc Ba, black P (measured enthalpies usually start from red P or else from white P, which lies higher) and N₂ molecules."], "structure": {"cell": {"a": 7.514, "b": 4.326, "c": 8.074, "beta": 109.2}, "sites": [["Ba", "2m", 0.2853, 0, 0.7981], ["Ba", "2n", 0.2773, 0.5, 0.2129], ["P", "1a", 0, 0, 0], ["N", "1e", 0.5, 0.5, 0]], "relaxed_in": "r²SCAN+rVV10", "before_relaxation": {"source": "a calculated one from the Alexandria database", "space_group": "P2/m", "cell": {"a": 7.655, "b": 4.346, "c": 8.105, "beta": 105.39}, "sites": [["Ba", "2m", 0.2997, 0, 0.8027], ["Ba", "2n", 0.2595, 0.5, 0.2108], ["P", "1a", 0, 0, 0], ["N", "1e", 0.5, 0.5, 0]]}}, "values": {"formation_energy_eV_per_atom": -0.78, "cohesive_energy_eV_per_atom": 3.65, "band_gap_eV": 0.0, "states_at_fermi_level_per_eV_per_atom": 0.3, "unenhanced_sommerfeld_coefficient_mJ_per_K2_per_mol_of_atoms": 0.71, "density_g_per_cm3": 3.98, "volume_Å3_per_atom": 41.3, "magnetic_order": "antiferromagnetic", "kind_of_order_is_decided_in_this_method": false, "net_moment_μB_per_formula_unit": 0.0, "dimensions_of_bonding": 2, "is_polar": false, "nearest_neighbours_Å": {"Ba–N": 2.77, "Ba–P": 3.09}, "neighbours": {"Ba1": "2 N at 2.86 Å and 1 P at 3.09 Å [BaN₂P, with angles of 93 and 98°]", "Ba2": "1 N at 2.77 Å and 2 P at 3.10 Å [BaNP₂, with angles of 88 and 95°]", "P": "6 Ba (2 at 3.09 and 4 at 3.10 Å) [PBa₆ octahedron, angles 81 to 99°]", "N": "6 Ba (2 at 2.77 and 4 at 2.86 Å) [NBa₆ octahedron, angles 82 to 98°]"}, "shortest_distances_of_other_pairs_Å": {"Ba–Ba": 3.76}, "energy_above_hull_meV_per_atom": null}, "notes_on_the_results": {"notes": ["The energy above the hull has no value, since the competing phases weren't searched for spins that no one atom holds, which could lower them too. Nor were the elements, so the formation energy may be too low. The crystal's state without spin lies at least 81 meV per atom above the hull, by our list of measured and predicted phases in the same method, and perhaps much more.", "Through its 1 P and 2 N, Ba1 shares edges with 3 Ba, and corners with 9 Ba (Ba–N/P–Ba 89 to 180°). Through its 2 P and 1 N, Ba2 shares edges with 3 Ba, and corners with 9 Ba (Ba–N/P–Ba 88 to 180°).", "The strongest bonds, judged by their lengths, form layers, and the shortest contact between those is Ba–Ba at 4.74 Å.", "The magnetic order is undecided, since the lowest states are too close to rank with confidence. The spin density's absolute value adds up to 1.16 μB per formula unit, and the moments within atomic spheres, without their signs, to 0.05. Before it's relaxed, this state lies 9.2 meV per atom below the one without spin. DFT often gives a metal weak moments that the real one lacks, so this one's may not be real.", "The lowest ferrimagnetic state lies 0.6 meV per atom above this one, with the full k-points and before either is relaxed."]}, "run_times": {"relaxation_and_ground_state": ["The learned potential PET-MAD, first guess at the structure, which DFT may not use (6 atoms): 42 s on 4 vCPUs (AMD EPYC).", "r²SCAN+rVV10 single point, 2 runs (6 atoms): 12 s (140 k-points, light settings) and 15 s (36 k-points, spin-polarised) on 4 vCPUs (AMD EPYC).", "r²SCAN+rVV10 single point (6 atoms, 140 k-points, spin-polarised, light settings): 8 s on 16 vCPUs (AMD EPYC).", "r²SCAN+rVV10 relaxation, 2 runs (6 atoms): 15 s (150 k-points, 8 steps) and 18 s (336 k-points, 5 steps) on 16 vCPUs (AMD EPYC).", "r²SCAN+rVV10 single point, 23 runs: from 10 s (6 atoms, 96 k-points, light settings) to 7.1 min (6 atoms, 336 k-points, spin-polarised) on 4 vCPUs (Intel Xeon), summing to 25 min.", "r²SCAN+rVV10 relaxation, 2 runs (12 atoms, spin-polarised): 20 s (168 k-points, 2 steps) and 48 s (80 k-points, 8 steps) on 16 vCPUs (Intel Xeon).", "r²SCAN+rVV10 single point with band energies (12 atoms, 168 k-points, bands at 162 k-points, spin-polarised): 1.9 min on 16 vCPUs (Intel Xeon).", "Together these used 2.7 vCPU-hours."]}}